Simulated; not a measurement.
{"formula": "Ag2GaAlTe4", "space_group": "I-4", "property": "point defect", "of": {"defect": "V on Ga's site"}, "method": {"name": "HSE06 supercell at one k-point, with the atoms held where r²SCAN+rVV10 left them after a search in PBEsol, and corrected for its size", "program": "VASP 6.6.1, with our DFT code for the band gap and the permittivities, and pydefect 0.10.1 for the correction", "known_error": "Twelve levels of V to Ni in five semiconductors, none an oxide or halide, lay 0.2 eV too near the valence band on average and up to 0.75."}, "notes": ["Charges from +2 to −2 were calculated, in a supercell of 48 atoms whose images lie 11.7 Å apart. There, at one mean-value k-point, away from Γ, VASP relaxed 24 defect structures with PBEsol, and then, with r²SCAN+rVV10, the best at each charge that the defect held. A relaxation stops, often at its first step in the second functional, once it is predicted to gain under 4 meV more in the first or 8 meV in the second, and that gain is counted. One that runs out of steps may have up to 50 meV left. The size correction (after Kumagai and Oba) uses a static permittivity of 10.6 to 10.8 by axis.", "Where V has a partly filled d or f shell, its levels are less sure, since its structures and spins are r²SCAN's, and a hybrid too can misplace such a shell.", "Only the nearest neighbours are listed, so longer bonds may be left out.", "The remaining notes are on the crystal's structure and ground state.", "r²SCAN+rVV10 puts Cu's and Ag's filled d levels too high, so such a compound's gap is typically 0.6 to 1.1 eV too narrow, and can close.", "With spin–orbit coupling a gap in r²SCAN+rVV10 is usually too narrow, so it needn't be nearer the real one than the gap without."], "values": {"host_band_gap_eV": 1.64, "stable_charges": [0, -1], "transition_levels": [{"charges": "0/-1", "above_valence_band_eV": 1.02, "below_conduction_band_eV": 0.62}]}, "structure": {"cell": {"a": 6.339, "c": 12.021}, "sites": [["Ag", "2a", 0, 0, 0], ["Ag", "2c", 0, 0.5, 0.25], ["Ga", "2b", 0, 0, 0.5], ["Al", "2d", 0, 0.5, 0.75], ["Te", "8g", 0.2305, 0.25, 0.6254]], "relaxed_in": "r²SCAN+rVV10", "starting_structure": "a calculated one from the Open Quantum Materials Database"}, "ground_state": {"method": "r²SCAN+rVV10", "program": "our DFT code", "energy_above_hull_meV_per_atom": 1, "magnetic_order": "none"}, "notes_on_the_results": {"notes": ["VASP then ran HSE06 on three of the defect's structures and on the perfect cell, with the atoms held. Those are the states that were stable in r²SCAN or might become so, and the hybrid hasn't tested any other charge. The valence-band top is the perfect cell's highest level, moved by r²SCAN's step from its k-point to the true top, and the gap of 1.6 eV is HSE06's by our DFT code. These values leave out spin–orbit coupling, which narrows the ground state's gap by 0.17 eV.", "As the Fermi level rises through the gap, the defect's charge goes from 0 to −1. (0/−1) lies 1.02 eV above the valence-band top and 0.62 eV below the conduction-band bottom. No positive state was found to be stable in the gap (though the crossing (+1/0) lies only 0.32 eV inside the valence band).", "Counting from the valence-band top, the study from r²SCAN+rVV10's energies, in the same gap, has (+1/0) at 0.02 eV; (0/−1) at 1.24 eV.", "At a charge of 0, with two unpaired electrons and 88% of the atoms' spin on one V, it has 4 Te at 2.65 Å, where Ga had 4 Te at 2.63 Å. At a charge of −1, with three unpaired electrons and 94% of the atoms' spin on one V, it has 4 Te at 2.70 Å, where Ga had 4 Te at 2.63 Å."]}, "run_times": {"this_property": ["Our DFT code, r²SCAN single point, 2 runs (8 atoms): 11 s (36 k-points) and 14 s (144 k-points) on 4 vCPUs.", "Our DFT code, r²SCAN single point with band energies, 3 runs (8 atoms): from 9 s (75 k-points, bands at 4 k-points) to 19 s (36 k-points, bands at 62 k-points) on 4 vCPUs (AMD EPYC), summing to 39 s.", "Our DFT code, HSE06 single point with band energies (8 atoms, 75 k-points, bands at 4 k-points): 2.1 min on 16 vCPUs (AMD EPYC).", "Our DFT code, r²SCAN DFPT Γ-point phonons, permittivity and Born charges with their ground state (8 atoms, 5×5×5 k-mesh, 7×7×7 k-mesh for the density and further k-points of its own for the field's response): 86 s on 16 vCPUs (AMD EPYC).", "pydefect, finite-size charge corrections, 24 runs: 2 to 3 s each on 4 vCPUs, summing to 52 s.", "Its runs, timed or not, include those on the perfect crystal, and the semilocal search for the defect's structures."]}}